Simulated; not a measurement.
{"formula": "(VO)2(SeO3)2·5H2O", "space_group": "C2/c", "property": "orbital make-up of the electronic states", "method": {"name": "r²SCAN+U+rVV10 (U = 1 eV on V), with Löwdin's projections of the states", "program": "our DFT code", "known_error": "In our tests on eleven compounds of Cr to Ni, VASP's U, which acts on other orbitals than our DFT code's, gave the d states 1 to 9 points more of the valence edge, in one made the lowest empty state another band's, and moved the d states' centre up by up to 0.4 eV and the anion's p down by up to 0.6 in the five where those were compared, while another choice of orbitals often changes a share by 10 to 60% of itself."}, "notes": ["Our DFT code projects the states on free atoms' orbitals, made orthogonal by Löwdin's method, and our own script averages over energy, so counts and shares are approximate.", "A shell's centre is the mean energy of the middle 80% of its filled states, over all its element's atoms, and its marks are the means around their 10% and 90% points. Its count includes its share of the bonds, so a formally empty shell has one too.", "What a shell has below the lowest energy that is counted, as in the 2s bands of N, O and F, is left out, so its count can be short.", "Energies are from the valence-band top, and states are counted down to −12 eV. A shell may have gaps between its marks, so its centre is a mean and needn't be a level. Weight in a distant band can pull a mark far out, and the centre too.", "The U lowers the filled states of the shell that it acts on and raises the empty ones, so these figures depend on its size.", "The shares of the highest filled and the lowest empty state are means over any states that are degenerate with them. Those within 0.3 eV can differ, since a flatter band nearby can outweigh that state.", "The rest of the states lies in shells that aren't named, such as most elements' outer s, or in no orbital, as between the atoms. Most metals' empty p shells aren't projected on, so their neighbours' counts and shares take in part of that weight.", "These states are calculated without spin–orbit coupling, which would split Se 4p.", "The remaining notes are on the crystal's structure and ground state.", "r²SCAN+U+rVV10 can choose the wrong magnetic order, or give one to a crystal that really has none.", "A U can give moments to a compound with one d electron that really has none, as it does the metal SrVO₃, and VO₂, whose ions really pair."], "caution": "The crystal's structure or ground state is in some doubt; see the notes after the results.", "values": {"filled_shells": {"V 3d": {"electrons_per_atom": 3.0, "centre_eV": -3.19, "lower_mark_eV": -6.4, "upper_mark_eV": -0.1}, "H 1s": {"electrons_per_atom": 0.4, "centre_eV": -8.11, "lower_mark_eV": -8.9, "upper_mark_eV": -5.3}, "Se 4p": {"electrons_per_atom": 2.1, "centre_eV": -5.85, "lower_mark_eV": -7.3, "upper_mark_eV": -2.2}, "O 2p": {"electrons_per_atom": 4.9, "centre_eV": -4.19, "lower_mark_eV": -8.0, "upper_mark_eV": -2.0}}, "shares_within_0.3_eV_of_the_valence_band_top_percent": {"V 3d": 72, "O 2p": 23, "Se 4p": 3, "H 1s": 1, "the rest": 2}, "shares_within_0.3_eV_of_the_conduction_band_bottom_percent": {"V 3d": 69, "O 2p": 23, "Se 4p": 2, "H 1s": 1, "the rest": 3}, "shares_of_the_highest_filled_state_percent": {"V 3d": 67, "O 2p": 26, "Se 4p": 4, "H 1s": 1, "the rest": 3}, "shares_of_the_lowest_empty_state_percent": {"V 3d": 68, "O 2p": 22, "Se 4p": 4, "H 1s": 2, "the rest": 4}}, "structure": {"cell": {"a": 18.486, "b": 6.236, "c": 10.374, "beta": 115.77}, "sites": [["V", "8f", 0.1359, 0.1972, 0.1031], ["H", "8f", 0.0157, 0.3369, 0.8765], ["H", "8f", 0.0285, 0.1891, 0.5536], ["H", "8f", 0.0453, 0.3926, 0.2631], ["H", "8f", 0.1357, 0.0177, 0.8495], ["H", "8f", 0.1882, 0.2261, 0.8767], ["Se", "8f", 0.2004, 0.2912, 0.6093], ["O", "4e", 0, 0.4862, 0.25], ["O", "8f", 0.0232, 0.2138, 0.9423], ["O", "8f", 0.1177, 0.232, 0.2413], ["O", "8f", 0.1239, 0.1205, 0.5924], ["O", "8f", 0.1435, 0.4895, 0.0422], ["O", "8f", 0.1652, 0.1253, 0.9214], ["O", "8f", 0.2442, 0.342, 0.7907]], "relaxed_in": "r²SCAN+U+rVV10 (U = 1 eV on V)", "starting_structure": "a measured one from the Crystallography Open Database"}, "ground_state": {"method": "r²SCAN+U+rVV10", "program": "our DFT code", "energy_above_hull_meV_per_atom": 0, "magnetic_order": "antiferromagnetic"}, "notes_on_the_results": {"notes": ["The remaining notes are on the crystal's structure and ground state.", "The electrons with a U may settle in several states, and this is the lowest that a search found in this cell."]}, "run_times": {"this_property": ["Our DFT code, r²SCAN+U+rVV10 single point with density of states (54 atoms, 75 k-points, 600-point k-mesh for the density of states, spin-polarised): 10 min on 16 vCPUs (AMD EPYC)."]}}